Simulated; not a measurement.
{"formula": "TlCl", "space_group": "Pm-3m", "property": "relaxed structure and ground state", "method": {"name": "PBE0", "program": "dft", "in_general": "The crystal is relaxed with density functional theory in a plane-wave PAW code, using PBE0, a hybrid functional with a quarter of exact exchange, with spin. DFT starts from a learned potential's guess (PET-MAD or PET-OMat) where that lies near the starting structure, and from the starting structure too where the guess goes far. A few collinear magnetic orders are tried wherever a moment survives, and the relaxation keeps the starting symmetry unless such an order lowers it. All this is at 0 K, for perfectly ordered crystals, without zero-point energy, spin–orbit coupling, a Hubbard U or long-range dispersion forces. Here r²SCAN relaxes each crystal first and searches its magnetic orders. PBE0 then relaxes it again on a coarser k-mesh, and its energy is corrected to the usual mesh by the change that r²SCAN shows between the two. In HSE06, where we tested it, that leaves an error of about 2 meV per atom in an insulator, and up to 20 in a metal. Where both functionals give a crystal no moments and a gap of over 0.15 eV, and r²SCAN shows that the coarser mesh displaces its structure, that is corrected in the same way.", "caveats": ["Spin–orbit coupling, which is left out, may narrow this gap. In our tests on 202 insulators with thallium, pooled over methods from PBE and r²SCAN to hybrids and G₀W₀, it took 0.15 eV off the gap in the median, and up to 1.0."]}, "structure": {"cell": {"a": 3.875}, "sites": [["Tl", "1a", 0, 0, 0], ["Cl", "1b", 0.5, 0.5, 0.5]], "relaxed_in": "PBE0", "starting_structure": "a measured one from the Crystallography Open Database", "before_relaxation": {"space_group": "Pm-3m", "cell": {"a": 3.834}, "sites": [["Tl", "1a", 0, 0, 0], ["Cl", "1b", 0.5, 0.5, 0.5]]}}, "values": {"volume_Å3_per_atom": 29.09, "density_g_per_cm3": 6.84, "formation_energy_eV_per_atom": -1.055, "band_gap_eV": 3.58, "least_direct_gap_eV": 3.58, "magnetic_order": "none"}, "measured": ["Measured at an unlisted temperature: a = 3.834 Å (Wyckoff, Crystal Structures, volume 1, 1963; COD 9008794). That cell is probably in the old kX units, and so may be 0.2% too short. The relaxed volume is 3.2% larger."], "notes_on_the_results": {"notes": ["Relaxed TlCl: space group Pm-3m, 2 atoms in the primitive cell, 29.09 Å³ per atom, 6.84 g/cm³", "Neighbours: Tl has 8 Cl at 3.36 Å [TlCl₈ cube]. Cl has 8 Tl at 3.36 Å. The shortest Tl–Tl distance is 3.88 Å.", "Formation energy: −1.055 eV per atom, from hcp Tl (space group P6_3/mmc) and Cl₂ molecules.", "Magnetism: no moments.", "r²SCAN had relaxed the crystal to 28.28 Å³ per atom.", "Band gap (PBE0): 3.58 eV, direct, at X. Spin–orbit coupling, which is left out, may narrow this gap. In our tests on 202 insulators with thallium, pooled over methods from PBE and r²SCAN to hybrids and G₀W₀, it took 0.15 eV off the gap in the median, and up to 1.0. On this structure r²SCAN's gap is 2.57 eV, and direct."]}, "run_times": {"this_calculation": ["The learned potential PET-MAD, first guess at the structure, which DFT may not use (2 atoms): 14 s on 4 vCPUs (AMD EPYC).", "r²SCAN single point, 3 runs (2 atoms): from 1 s (686 k-points) to 2 s (256 k-points, spin-polarised) on 4 vCPUs, summing to 4 s.", "r²SCAN relaxation, 2 runs (2 atoms): 2 s (256 k-points, 4 steps) and 3 s (686 k-points, 3 steps) on 4 vCPUs (AMD EPYC).", "PBE0 relaxation (2 atoms, 5×5×5 k-mesh, 4 steps): 11 s on 16 vCPUs (Intel Xeon).", "r²SCAN single point with band energies, 2 runs (2 atoms, 256 k-points): 1 s (bands at 45 k-points) and 1 s (bands at 4 k-points) on 4 vCPUs (Intel Xeon).", "PBE0 single point (2 atoms, 256 k-points): 4 s on 16 vCPUs (Intel Xeon).", "Together these used 5.7 vCPU-minutes."]}}